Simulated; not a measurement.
{"fragment": "SiH2Cl2", "formula": "SiH2Cl2", "face": "CoSi₂(111)", "about": "Part of a network of reactions for the thermal atomic layer deposition of CoSi2 on itself. The slab was cut from the crystal at rev-vdW-DF2's lattice (a = 5.349 Å), and is 10.7 Å thick, with its lowest 50% of atoms held and Si outermost. In rev-vdW-DF2 it had the lowest surface energy of 18 endings of 9 low-index faces that aren't polar, each in its smallest cell, at chemical potentials midway between those of the film's equilibria with its two neighbouring solids. In rev-vdW-DF2's tests of this slab with Cl, CO and an adatom, a finer k-mesh than the energies' moved an energy of adsorption by up to 0.02 eV (1.6%), a wider cell (where the site was the same) by 0.01 eV (1.2%), and more held layers by 0.09 eV (7.5%), where the percentages are of those energies' mean size.", "method": "Plane-wave PAW DFT. rev-vdW-DF2 made the structures and vibrations, from starts that learned potentials proposed, and r²SCAN+rVV10, optB88-vdW and RPBE are single points on those structures. optB88-vdW is close kin to rev-vdW-DF2, so their agreement shows little, and RPBE has no dispersion, so it binds large fragments too weakly. A star marks what is adsorbed. Each fragment is alone in its cell on a clean face, where a film that grows is crowded and rough. Energies are electronic, with no zero-point energy unless they say so. The slab is Co36Si72, with its lowest 54 atoms held, in a cell of 1.12 nm² by 30 Å, with a dipole correction. Its k-mesh is 2×2 shifted for structures and 3×3 shifted for energies, which are extrapolated from a Gaussian smearing of 0.2 eV. Each energy had a search for lower electronic states. rev-vdW-DF2's also tested for a magnet, and the other methods have spin only where it found one. Free molecules and solids were relaxed in rev-vdW-DF2 too, in cells and meshes of their own, and each method has one cutoff for them and the slab. Atoms count as bonded within 1.22 times the sum of their covalent radii plus 0.1 Å, and hollows of different stacking aren't told apart. Wavenumbers are with the slab held still, so by the reduced mass the stretch of a bond to one of its atoms is too low, by up to about half where that atom is much the lighter.", "search": "The learned potential PET-MAD relaxed 48 starts, which were made by bringing the free molecule down onto the face, so a form that lies behind a barrier isn't among them. It then tried 32 changes to the lowest. Another learned potential relaxed 96 more starts. DFT relaxed 5 of the proposed structures.", "known_errors": ["Against 9 binding energies of H, O and small molecules on Ru, Rh and Ir, derived from measurements, the mean absolute error was 0.33 eV (29% of the mean size) in rev-vdW-DF2, 0.49 (43%) in r²SCAN+rVV10, 0.33 (29%) in optB88-vdW and 0.29 (25%) in RPBE. In rev-vdW-DF2, all of them were too strong. RPBE's error is mostly that of NH₃ and two alkanes, which it binds too weakly or not at all. In rev-vdW-DF2, 7 differences between them of over 0.2 eV (0.61 on average) were 25% off, and 100% had the right sign. So rev-vdW-DF2 missed our pass mark (0.2 eV and 25%, with differences under 50% off and 85% right in sign). Trends between faces are barely tested. No measured case had a halogen, a precursor or a large ligand, or was on Mo or a compound.", "A random 75 early fragments were searched again, about three times as hard and from another seed. In rev-vdW-DF2 that found a state over 0.1 eV lower (3% of a mean formation energy) in 6 of them, by at most 0.8 eV. The larger ones among them had had about 50 to 65 starts on PET-MAD, where later ones have 112."], "adsorption_energy_eV": {"reaction": "SiH2Cl2(g) → SiH2Cl2*", "rev-vdW-DF2": -0.35, "r²SCAN+rVV10": -0.36, "optB88-vdW": -0.44, "RPBE": 0.18, "range": "0.62 eV, 186% of their mean size (0.09 eV without RPBE)", "signs": "differ, but only by RPBE's"}, "formation_energy_eV": {"reaction": "2 HCl(g) + SiH4(g) → SiH2Cl2* + 2 H2(g)", "rev-vdW-DF2": -1.94, "r²SCAN+rVV10": -2.03, "optB88-vdW": -2.09, "RPBE": -1.24, "range": "0.85 eV, 47% of their mean size (0.15 eV without RPBE)", "signs": "agree"}, "desorption": {"about": "Whole, by detailed balance with an ideal gas, assuming that every collision sticks with no barrier, on 15 sites a nm². It may react sooner. The adsorbate's atoms vibrate harmonically on a rigid slab, with imaginary modes and those under 50 cm⁻¹ raised to that, which understates the entropy of what is loosely bound.", "°C": [200, 300, 400], "rev-vdW-DF2_zero_point_change_on_adsorbing_eV": 0.02, "free_energy_of_adsorption_at_10_Pa_eV": {"rev-vdW-DF2": [0.81, 1.04, 1.26], "r²SCAN+rVV10": [0.8, 1.03, 1.25], "optB88-vdW": [0.72, 0.95, 1.17]}, "log10_rate_constant_per_s": {"rev-vdW-DF2": [12.5, 13.0, 13.3], "r²SCAN+rVV10": [12.4, 12.9, 13.2], "optB88-vdW": [11.6, 12.2, 12.6], "range": [0.9, 0.8, 0.7]}, "unbound_at_this_structure_or_too_weakly_bound_for_a_rate_in": ["RPBE"]}, "in_rev-vdW-DF2": {"bonded": "no bond to the slab", "bonds_to_the_slab_Å": "none, and the nearest contact is 3.26 Å", "own_bonds_Å": {"Cl1–Si2": 2.06, "Si2–H3": 1.48, "Si2–H4": 1.48, "Si2–Cl5": 2.06}, "bader_charge_e": -0.04, "bader_charges_e": {"Cl1": -0.75, "Si2": 2.74, "H3": -0.64, "H4": -0.63, "Cl5": -0.75}, "work_function_eV": {"clean": 5.15, "with_it": 4.98}, "largest_move_of_a_slab_atom_Å": 0.02, "wavenumbers_cm-1": "13 14 25 45 46 87 177 495 547 570 681 831 911 2183 2212", "poses_and_their_eV_above_it_on_the_structures_mesh": [["no bond to the slab", 0.0], ["no bond to the slab", 0.03]], "structure_Å": "Cl1 0.00 0.00 3.29; Si2 -1.88 -0.79 3.60; H3 -2.81 -0.20 2.61; H4 -2.26 -0.54 5.00; Cl5 -1.82 -2.83 3.30"}, "run_times": ["a search for a fragment's poses with the learned potential PET-MAD (113 atoms): 356 s on 16 vCPUs (AMD EPYC).", "relaxations with a learned potential, and not DFT (113 atoms): 11 s on one shared H100.", "rev-vdW-DF2 relaxation of a slab, 6 runs (108 to 113 atoms): 32 to 358 s each on 16 vCPUs (AMD EPYC).", "rev-vdW-DF2 single point on a slab, with a search for lower electronic states, 3 runs (108 to 113 atoms): 27 to 484 s each on 16 vCPUs (AMD EPYC).", "r²SCAN+rVV10 single point on a slab, with a search for lower electronic states, 2 runs (108 to 113 atoms): 159 to 211 s each on 16 vCPUs (AMD EPYC).", "optB88-vdW single point on a slab, with a search for lower electronic states, 2 runs (108 to 113 atoms): 43 to 104 s each on 16 vCPUs (AMD EPYC).", "RPBE single point on a slab, with a search for lower electronic states, 2 runs (108 to 113 atoms): 38 to 75 s each on 16 vCPUs (AMD EPYC).", "rev-vdW-DF2 force constants of an adsorbate by finite differences in the DFT code (113 atoms): 723 s on 16 vCPUs (AMD EPYC)."]}